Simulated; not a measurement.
{"formula": "PbFeO(BO3)", "space_group": "Pnma", "property": "band gap and magnetic moments under pressure", "method": {"name": "r²SCAN+U (U = 2.5 eV on Fe), from cells of slightly less and more volume with the shape and atoms relaxed, at 0 K", "program": "dft", "known_error": "In our tests of r²SCAN on nine mostly stiff crystals without moments, the gap's dE/d ln V was on average 1.0 eV from the measured one and its dE/dP 7 meV per GPa, though a soft crystal's error per GPa can be many times that, and those tests say nothing of a magnet's slopes."}, "notes": ["The slopes leave out spin–orbit coupling, which can change them.", "The remaining notes are on the crystal's structure and ground state.", "In our tests on oxides, the gap in r²SCAN with a U missed measured ones by 0.5 eV on average, and was about as often too wide as too narrow.", "r²SCAN+U can choose the wrong magnetic order, or give one to a crystal that really has none."], "caution": "Some of these results are doubtful; see the notes after them.", "values": {"gap_slope_with_pressure_meV_per_GPa": -6.4, "gap_slope_with_log_volume_eV": 0.38, "least_direct_gap_slope_with_log_volume_eV": 0.57, "log_moment_slope_with_log_volume": 0.03, "hydrostatic_bulk_modulus_GPa": 59.8}, "structure": {"cell": {"a": 7.125, "b": 6.01, "c": 8.301}, "sites": [["Pb", "4c", 0.0704, 0.25, 0.3584], ["Fe", "4a", 0, 0, 0], ["B", "4c", 0.2801, 0.25, 0.7677], ["O", "4c", 0.1802, 0.25, 0.9098], ["O", "4c", 0.3981, 0.25, 0.382], ["O", "8d", 0.168, 0.5513, 0.1969]], "relaxed_in": "r²SCAN+U (U = 2.5 eV on Fe)", "starting_structure": "a measured one from the Crystallography Open Database"}, "ground_state": {"method": "r²SCAN+U", "program": "dft", "energy_above_hull_meV_per_atom": 0, "band_gap_eV": 2.63, "band_gap_with_spin_orbit_eV": 2.6, "magnetic_order": "antiferromagnetic"}, "notes_on_the_results": {"notes": ["With 2% less and more volume (steps of 0.02 in ln V), and the shape and atoms relaxed, in the same magnetic order, the pressure changes by +1.26 and −1.14 GPa, which is a bulk modulus of 59.8 GPa. Each 1% of volume changes a by 1.06%, b by 0.17% and c by −0.23%.", "The r²SCAN+U gap changes by −10 meV when squeezed and by +5 meV when stretched, so dE/d ln V is 0.38 eV and dE/dP is −6.4 meV per GPa. The two sides differ, so that slope is rough.", "The least direct gap changes by −13 meV when squeezed and by +9 meV when stretched, so its dE/d ln V is 0.57 eV and its dE/dP is −9.5 meV per GPa.", "The integral of the spin density's size, which is 0.66 μB per atom, changes by −0.08% when squeezed and by +0.06% when stretched, so d ln m/d ln V is 0.03.", "A slope of under 1 eV in the volume is within the method's error, so even its sign is unsure."]}, "run_times": {"this_property": ["r²SCAN+U relaxation in a fixed cell, 8 runs (28 atoms, 120 k-points, spin-polarised): from 28 s (1 step) to 97 s (6 steps) on 16 vCPUs (AMD EPYC), summing to 9.1 min.", "r²SCAN+U single point with band energies, 3 runs (28 atoms, 120 k-points, spin-polarised): from 34 s (bands at 39 k-points) to 40 s (bands at 62 k-points) on 16 vCPUs (AMD EPYC), summing to 1.9 min.", "Together these used 2.9 vCPU-hours."]}}